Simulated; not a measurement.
{"material": "amorphous Hf₅₃Al₃₉Ti₈ oxide", "nominal_atomic_percent": {"Al": 13.9, "Hf": 18.89, "O": 64.35, "Ti": 2.85}, "how_its_cells_were_made": "The learned potential PET-MAD-S 1.6 cooled 6 melts of about 100 atoms (starting temperature 4200 to 4500 K) at 92 to 98 K/ps, with its pressure corrected to DFT's, to 45% of their starting temperature, and then to 300 K in a few ps. VASP, in r²SCAN+rVV10 without spin, then relaxed each glass's atoms and volume at 0 K. Springs kept the hot anions from pairing. So fast a quench leaves more disorder than a real glass has, and the composition may really crystallise or unmix.", "cell": "Number 2 of 6. One cell's values scatter about the glass's.", "atoms_in_the_cell": {"Al": 14, "Hf": 19, "O": 65, "Ti": 3}, "structure": {"method": "A learned potential's quench, last relaxed in r²SCAN+rVV10 by our DFT code.", "cubic_cell_side_angstrom": 10.412, "positions_angstrom": {"Al": [[3.29, 9.15, 5.3], [2.39, 3.58, 3.8], [7.08, 6.36, 8.15], [9.07, 1.65, 0.42], [0.18, 1.1, 3.0], [0.93, 8.85, 6.71], [1.63, 1.34, 5.8], [4.3, 6.24, 4.14], [1.97, 4.58, 8.37], [5.26, 3.67, 2.4], [8.69, 4.88, 0.27], [9.68, 4.39, 7.09], [4.56, 1.93, 5.45], [4.37, 4.8, 7.03]], "Hf": [[1.95, 9.21, 10.27], [3.76, 1.42, 8.84], [8.55, 1.48, 5.69], [2.09, 3.02, 0.81], [6.75, 8.98, 5.35], [2.03, 6.21, 5.94], [7.27, 6.5, 3.06], [6.69, 3.89, 5.54], [4.24, 6.21, 0.05], [10.06, 8.12, 2.19], [10.15, 7.3, 9.01], [6.34, 3.53, 9.99], [6.92, 9.03, 0.49], [4.26, 8.52, 2.52], [3.71, 1.09, 2.48], [7.17, 1.22, 2.67], [4.26, 8.29, 7.99], [9.15, 6.91, 5.75], [9.52, 4.17, 3.53]], "O": [[3.49, 3.36, 2.45], [4.92, 9.21, 6.24], [1.72, 1.44, 2.22], [5.4, 2.5, 8.66], [9.32, 0.79, 9.18], [7.96, 2.86, 4.13], [1.13, 6.14, 7.89], [2.66, 8.08, 6.74], [8.08, 7.75, 1.65], [1.63, 7.66, 1.71], [6.39, 2.64, 1.43], [7.67, 0.14, 4.28], [6.37, 1.89, 5.92], [5.56, 7.11, 8.87], [6.76, 10.02, 9.15], [7.83, 10.26, 6.7], [5.68, 5.01, 3.58], [6.23, 4.98, 7.23], [1.72, 10.02, 5.59], [4.68, 3.68, 5.67], [8.28, 4.9, 2.04], [10.39, 8.69, 0.26], [8.87, 5.91, 7.63], [3.18, 7.76, 4.2], [8.29, 7.92, 4.21], [5.47, 7.69, 1.02], [5.73, 7.61, 3.9], [0.27, 2.41, 0.19], [8.04, 5.41, 4.63], [2.61, 5.29, 4.1], [10.35, 9.81, 3.01], [3.78, 6.44, 2.23], [1.07, 8.82, 8.49], [3.04, 7.63, 9.69], [3.76, 5.16, 8.71], [3.18, 9.76, 1.44], [3.37, 1.38, 6.8], [2.29, 5.1, 0.62], [0.3, 3.72, 8.28], [3.77, 1.82, 0.53], [9.24, 2.01, 2.25], [4.03, 10.12, 3.97], [4.19, 6.24, 5.97], [7.28, 5.36, 9.71], [1.0, 3.91, 2.7], [5.17, 4.61, 0.83], [8.32, 3.16, 10.22], [10.05, 5.89, 10.41], [1.79, 0.66, 9.41], [8.19, 8.02, 9.27], [10.39, 6.22, 3.03], [4.01, 9.87, 9.06], [8.43, 3.26, 6.66], [5.3, 2.05, 3.56], [10.36, 4.96, 5.52], [2.78, 2.08, 4.58], [0.59, 7.57, 5.42], [5.78, 10.09, 2.03], [8.05, 0.27, 1.04], [0.07, 1.88, 4.61], [2.36, 2.99, 9.15], [9.57, 8.5, 7.14], [0.23, 1.31, 6.98], [2.52, 4.36, 6.7], [7.2, 7.52, 6.6]], "Ti": [[1.82, 5.96, 2.24], [0.54, 1.85, 8.76], [8.35, 9.76, 8.37]]}}, "density": {"method": "The volume that VASP's r²SCAN+rVV10 gave after the learned potential's quench.", "known_error": "It was 4% from the measured density (root mean square) in 45 oxide glasses and dense films.", "g_per_cm3": 7.29}, "thermal_conductivity": {"method": "Calculated by the harmonic theory of Allen and Feldman, in r²SCAN+rVV10 without spin, by our plane-wave PAW DFT code. That relaxed the cell's atoms again at its volume, to 0.003 eV/Å, and found its force constants by perturbation theory, at 500 eV and Γ. They were interpolated to 4×4×4 wavevectors, with the long-ranged forces of the Born charges. A mode's diffusivity sums its couplings to the others by the heat flux, and we gave that sum's delta function a Gaussian's standard deviation of 1.3 meV, which is four spacings of the lower half of the modes. The modes have Bose–Einstein statistics, and the structure is frozen at every temperature. Anharmonicity, the long free paths of sound waves, any electrons' heat and a film's interfaces are left out.", "known_error": "It usually reads low, and it failed its check on films. For about 55 bulk oxide glasses at room temperature, it gave a median 0.8 of the measured value, and 0.65 to 1.1 for eight in ten. About a quarter of those were measured as diffusivities, which we multiplied by our own heat capacities. For 19 oxide and nitride films the median was 0.8 too, but that range was 0.5 to 1.6, and it predicted the changes between one laboratory's films no better than assuming none. In–Zn and In–Ga–Zn oxides read 0.45 to 0.75, and no oxide of Hf or Zr could be checked. Other temperatures are nearly unchecked, and the cold values can be much lower still, as Si₃N₄'s was at 100 K.", "at_300_k_w_per_m_k": 0.919, "along_x_y_and_z_at_300_k_w_per_m_k": [0.917, 0.933, 0.906], "by_temperature_w_per_m_k": {"100 K": 0.37, "150 K": 0.558, "200 K": 0.713, "250 K": 0.831, "300 K": 0.919, "400 K": 1.03, "500 K": 1.1, "600 K": 1.13}}, "dielectric_response": {"method": "Perturbation theory in r²SCAN+rVV10 by our DFT code, on a shifted 2×2×2 mesh, with the ions' part from the harmonic modes at Γ. One soft mode can dominate that part in a cell.", "known_error": "These weren't themselves checked against measurements. In 356 oxide cells both constants were a median 2% above those of a method in VASP, whose static constant erred by about 25% against measured oxides. That one was 1.6 to 1.8 times too high for five of nine films with much La or Zr, and only 0.4 to 0.6 of the four highest measured constants, those of Nb₂O₅, SrTa₂O₆, LaLuO₃ and a bismuth borate.", "electronic_dielectric_constant": 4.07, "static_dielectric_constant": 17.2, "mean_born_charges_e": {"Al": 3.05, "Hf": 4.84, "O": -2.28, "Ti": 4.58}}, "run_times": ["r²SCAN+rVV10 relaxation, perturbation theory with a field and Allen–Feldman sums in our DFT code (101 atoms): 607 s on 16 vCPUs (AMD EPYC)."]}